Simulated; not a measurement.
{"title": "Dissociative adsorption, on bare α-Al₂O₃(0001): HfCl₄ dissociates at its bond to Cl", "sort": "dissociative adsorption", "process": "Steps of this sort occur in chemical vapour and atomic layer deposition. These molecules and this surface are one of many combinations that were calculated for comparison, and need not be a working process.", "equation": "HfCl₄ → HfCl₃* + Cl*", "notation": "A star marks what is bound to the surface.", "surface": "bare α-Al₂O₃(0001)", "molecules": ["HfCl₄, hafnium tetrachloride"], "series": [{"series": "on several surfaces: HfCl₄ dissociates at its bond to Cl", "what_changes": "the surface", "here": "bare α-Al₂O₃(0001)"}, {"series": "on bare α-Al₂O₃(0001): MCl₄ dissociates at its bond to Cl", "what_changes": "the central atom M", "here": "Hf"}, {"series": "on bare α-Al₂O₃(0001): HfL₄ dissociates at its bond to L", "what_changes": "the ligand L", "here": "Cl"}, {"series": "on bare α-Al₂O₃(0001): HfCl₄ loses one Cl after another, the first as it arrives from the gas", "what_changes": "the number of ligands already lost", "here": 0}], "method": {"slab": "The slab was cut from the bulk crystal, with 4 Al–O₃–Al layers, of which the lowest is held. Its back is bare and relaxed. The cell has r²SCAN+rVV10's own lattice constants. For this record DFT relaxed all but the 35 held atoms of the slab's 140 (Al₅₆O₈₄), in a periodic cell of 12.58 by 12.58 Å at 120° (1.37 nm²) that is 22.5 Å high.", "dft": "Plane-wave PAW DFT in our DFT code, with a cutoff of 540 eV (around which the plane waves fade out), the Γ point alone, Gaussian smearing of 0.01 eV and a dipole correction. Each gas is one molecule in a box, at the same cutoff. Structures were converged on r²SCAN+rVV10's own forces, to 0.03 eV/Å unless a doubt says otherwise, by our optimiser, in which a learned potential only chooses the next point. Each energy is then a single point with a search for lower electronic states, magnetic ones included. The values in HSE06-D3(BJ), rev-vdW-DF2, RPBE and ωB97M-V are such single points on r²SCAN+rVV10's structures, and not those methods' own minima or saddles. RPBE has no dispersion term, so can put a state that dispersion binds, as it does a large adsorbed molecule, far too high.", "search": "Paths were searched with the potential PET-MAD (PET-MAD-S 1.6, learned from r²SCAN without spin), with D3(BJ) added. From 6 choices of reacting atoms it relaxed 210 poses with the bonds half made, tried to climb from 32 of them to saddles, and drove the bonds from 20 other starts, and found 34 paths, repeats included. The choices were of these sorts: with the molecule's Hf brought to an O atom bonded to three Al, and its Cl to an Al atom bonded to three O, across the bond between those; with the molecule's Hf brought to an O atom bonded to three Al, and its Cl to an Al atom bonded to three O. A second learned potential made 151 further searches for saddles and relaxed 200 poses of the adsorbed gas. 6 of the lowest paths were then tried in DFT. The record gives one that runs downhill from the gas if there is one, and otherwise the lowest, preferring those without side reactions. Each saddle has a negative curvature in DFT, and was followed down on both sides. A lower path, or another reaction altogether, may exist. Any barrier between the gas and the path's start wasn't searched for in DFT.", "zero_point_terms": "They are harmonic, from the vibrations of 11 atoms at and around the reacting bonds, with all the others held. Each is for r²SCAN+rVV10's own states, and needn't suit a method whose value is between others.", "warnings": "The optimiser's points go through the program's interface for dynamics, which can warn of a trajectory's energy whenever the search jumps to an unrelated structure. A real change of electronic state at a given structure shows against its single point, and is then listed as a doubt."}, "known_errors": ["This sort of step missed our check against measurements. Against 2 measured activation energies of water's and methanol's sticking on Si(001), with zero-point terms added, r²SCAN+rVV10 was off by 0.45 eV on average (123% of their mean size), and too low in each. On the same structures the error was 0.27 eV (74%) in HSE06-D3(BJ), 0.33 eV (92%) in rev-vdW-DF2, 0.15 eV (40%) in RPBE. An apparent activation energy of sticking is only a rough measure of the saddle's energy from the gas. No precursor was checked.", "In 97 random steps of this kind, searched with one potential, a second search with twice the tries found a path more than 0.1 eV lower, or one with no barrier, in 16, where barriers averaged 0.9 eV. Three slower ones hadn't ended, and neither search can find a mechanism that wasn't among its routes.", "On our structures, mostly of non-metals, VASP's single points repeated 133 of r²SCAN+rVV10's barriers to 0.008 eV on average (1% of their mean size), and 159 reaction energies to 0.012 eV (1%). A finer k-mesh moved such values by under 0.01 eV on average (under 1%), and by 0.17 eV at most.", "Energies are electronic ones, extrapolated to no smearing, with no zero-point, thermal or entropy terms and no spin–orbit coupling. They hold for this slab and coverage, and the slab's size wasn't varied for this case."], "reacting_bonds": {"site_and_mechanism": "with the molecule's Hf brought to an O atom bonded to three Al, and its Cl to an Al atom bonded to three O, across the bond between those", "bonds_to_form": ["Hf141–O125", "Cl143–Al138"], "bonds_to_break": ["Hf141–Cl143"], "bonds_free_to_break_or_stay": ["O125–Al138"]}, "outcome": "One saddle was found on the path.", "values": [{"quantity": "barrier", "definition": "The energy of the saddle less that of the adsorbed complex. The path itself starts 0.11 eV above the latter, and no barrier between those two was calculated.", "eV": {"r²SCAN+rVV10": 0.34, "HSE06-D3(BJ)": 0.34, "rev-vdW-DF2": 0.31, "RPBE": 0.03, "ωB97M-V": 0.38}, "agreement": "The slab's 4 methods with dispersion span 0.07 eV, or 21% of r²SCAN+rVV10's value.", "zero_point_term_to_add_eV": {"r²SCAN+rVV10": -0.02}}, {"quantity": "saddle's energy from the gas", "definition": "The energy of the saddle less that of the reactants apart. It's negative where the saddle lies below the gas's level.", "eV": {"r²SCAN+rVV10": -4.03, "HSE06-D3(BJ)": -4.28, "rev-vdW-DF2": -3.64, "RPBE": -2.28, "ωB97M-V": -4.1}, "agreement": "The slab's 4 methods with dispersion agree on the sign, and span 0.64 eV, or 16% of r²SCAN+rVV10's value. RPBE, without dispersion, has the same sign as r²SCAN+rVV10.", "zero_point_term_to_add_eV": {"r²SCAN+rVV10": 0.02}}, {"quantity": "reverse barrier", "definition": "The energy of the saddle less that of the path's end.", "eV": {"r²SCAN+rVV10": 0.1, "HSE06-D3(BJ)": 0.07, "rev-vdW-DF2": 0.11, "RPBE": 0.13, "ωB97M-V": 0.09}, "agreement": "The slab's 4 methods with dispersion span 0.04 eV.", "zero_point_term_to_add_eV": {"r²SCAN+rVV10": 0.01}}, {"quantity": "adsorption energy", "definition": "The energy of the adsorbed complex less that of the reactants apart. It's negative where the gas binds, before it reacts. Only places near the reacting sites were searched.", "eV": {"r²SCAN+rVV10": -4.37, "HSE06-D3(BJ)": -4.62, "rev-vdW-DF2": -3.94, "RPBE": -2.32, "ωB97M-V": -4.48}, "agreement": "The slab's 4 methods with dispersion agree on the sign, and span 0.68 eV, or 16% of r²SCAN+rVV10's value. RPBE, without dispersion, has the same sign as r²SCAN+rVV10.", "zero_point_term_to_add_eV": {"r²SCAN+rVV10": 0.04}}, {"quantity": "reaction energy", "definition": "The energy of the path's end less that of the reactants apart. It's negative where the step releases energy. The product is the minimum in which this path ends, and may not be the lowest.", "eV": {"r²SCAN+rVV10": -4.13, "HSE06-D3(BJ)": -4.35, "rev-vdW-DF2": -3.74, "RPBE": -2.42, "ωB97M-V": -4.19}, "agreement": "The slab's 4 methods with dispersion agree on the sign, and span 0.61 eV, or 15% of r²SCAN+rVV10's value. RPBE, without dispersion, has the same sign as r²SCAN+rVV10.", "zero_point_term_to_add_eV": {"r²SCAN+rVV10": 0.02}}, {"quantity": "reaction energy to the lowest product found", "definition": "The same equation's energy, to the lowest product of a separate search over sites and conformers, which a learned potential proposed and DFT relaxed. No path to that product was calculated. This case's series take this value. Its route or site, before it relaxed: with the molecule's Hf brought to an O atom bonded to three Al, and its Cl to an Al atom bonded to three O. In it O125 is bonded to Al138, Al111 and Hf141; Al139 is bonded to O126, O130, O118 and Cl142; Hf141 is bonded to O129, O115, O125, Cl143, Cl144 and Cl145; Cl142 is bonded to Al139. The surface has also rebuilt (O82–Al138, O89–Al138 and O97–Al138 formed), which the value includes.", "eV": {"r²SCAN+rVV10": -4.51, "HSE06-D3(BJ)": -4.83, "rev-vdW-DF2": -4.07, "RPBE": -2.83, "ωB97M-V": -4.57}, "agreement": "The slab's 4 methods with dispersion agree on the sign, and span 0.76 eV, or 17% of r²SCAN+rVV10's value. RPBE, without dispersion, has the same sign as r²SCAN+rVV10."}], "rate_constants": {"about": "log₁₀ of rates in s⁻¹ over one saddle at one site, by harmonic transition-state theory. Each takes its method's energies, and r²SCAN+rVV10's quantum vibrations of the atoms that the zero-point terms cover, with those under 50 cm⁻¹ raised to that. The spread is that of the methods with dispersion. It isn't the whole error, since tunnelling, other paths, anharmonic motion and the other atoms' entropy are left out. None is given where a barrier is too low for the theory, or from a molecule that the method binds by under 3kT. They haven't been checked against measurements, and aren't rates of growth or etching.", "tables": [{"of": "From the adsorbed complex over the saddle. The molecule can desorb instead, so this doesn't rank gases by how readily they react.", "rates": [{"celsius": 100, "log10_per_second": {"r²SCAN+rVV10": 8.4, "HSE06-D3(BJ)": 8.5, "rev-vdW-DF2": 8.9, "RPBE": null, "ωB97M-V": 7.9}, "spread_in_decades": 1.0}, {"celsius": 200, "log10_per_second": {"r²SCAN+rVV10": 9.4, "HSE06-D3(BJ)": 9.4, "rev-vdW-DF2": 9.7, "RPBE": null, "ωB97M-V": 8.9}, "spread_in_decades": 0.8}, {"celsius": 300, "log10_per_second": {"r²SCAN+rVV10": 10.0, "HSE06-D3(BJ)": 10.0, "rev-vdW-DF2": 10.3, "RPBE": null, "ωB97M-V": 9.6}, "spread_in_decades": 0.7}, {"celsius": 400, "log10_per_second": {"r²SCAN+rVV10": 10.5, "HSE06-D3(BJ)": 10.5, "rev-vdW-DF2": 10.7, "RPBE": null, "ωB97M-V": 10.1}, "spread_in_decades": 0.6}]}, {"of": "Backwards from the path's end over the saddle.", "rates": [{"celsius": 100, "log10_per_second": {"r²SCAN+rVV10": 10.7, "HSE06-D3(BJ)": 11.1, "rev-vdW-DF2": 10.7, "RPBE": 10.3, "ωB97M-V": 10.9}, "spread_in_decades": 0.4}, {"celsius": 200, "log10_per_second": {"r²SCAN+rVV10": 11.0, "HSE06-D3(BJ)": 11.3, "rev-vdW-DF2": 11.0, "RPBE": 10.7, "ωB97M-V": 11.1}, "spread_in_decades": 0.3}, {"celsius": 300, "log10_per_second": {"r²SCAN+rVV10": 11.2, "HSE06-D3(BJ)": 11.5, "rev-vdW-DF2": 11.2, "RPBE": 11.0, "ωB97M-V": 11.3}, "spread_in_decades": 0.3}, {"celsius": 400, "log10_per_second": {"r²SCAN+rVV10": 11.4, "HSE06-D3(BJ)": 11.6, "rev-vdW-DF2": 11.3, "RPBE": 11.1, "ωB97M-V": 11.4}, "spread_in_decades": 0.3}]}]}, "states": {"about": "All of these are r²SCAN+rVV10's, unless a key names another method. An atom's number is its place in the cell, and a bonded neighbour is any atom within about 1.3 times the sum of the covalent radii, which at a saddle can be a mere contact. Energies count from the surface before the step, with any arriving gas far away. An imaginary wavenumber is from DFT's curvature along a direction that the optimiser's model gave, so its size is a lower limit. A slab's gap and edges are those of the whole thin slab at its k-points, surface states and underside included, so they aren't the material's own. Where a molecule has no bound empty level, its LUMO is a state of its box. The dipole is the whole cell's, and is positive where its positive end is on top.", "in_order": [{"state": "the surface before the step", "is": "a minimum", "lengths_Å": {"O125–Al138": 1.69}, "bonded_neighbours_Å": {"O125": "Al138 1.69, Al111 1.80, Al104 1.89", "Al138": "O129 1.69, O125 1.69, O117 1.69"}, "bader_charges_e": {"O125": -1.71, "Al138": 2.55}, "gap_eV": {"r²SCAN+rVV10": 5.37, "HSE06-D3(BJ)": 6.18}, "band_edges_from_the_vacuum_eV": {"r²SCAN+rVV10": {"highest_filled": -6.65, "lowest_empty": -1.28}, "HSE06-D3(BJ)": {"highest_filled": -7.37, "lowest_empty": -1.19}}, "dipole_e_Å": 0.01}, {"state": "the arriving gas", "is": "a molecule of HfCl₄", "lengths_Å": {"Hf141–Cl143": 2.3}, "bonded_neighbours_Å": {"Hf141": "Cl143 2.30, Cl142 2.30, Cl144 2.30, Cl145 2.30", "Cl143": "Hf141 2.30"}, "bader_charges_e": {"Hf141": 2.39, "Cl143": -0.6}, "homo_lumo_gap_eV": {"r²SCAN+rVV10": 5.88, "HSE06-D3(BJ)": 6.82}}, {"state": "the adsorbed complex", "is": "a minimum off the path, the lowest that was found with the gas whole, which may lie at another site", "energy_eV": -4.37, "lengths_Å": {"Hf141–Cl143": 2.56, "Hf141–O125": 2.07, "Hf141–O118": 2.12}, "bonded_neighbours_Å": {"O118": "Al139 1.82, Al107 1.93, Al104 2.02, Hf141 2.12", "O125": "Al138 1.81, Al111 1.90, Al104 2.10, Hf141 2.07", "Hf141": "O125 2.07, O118 2.12, O132 2.28, Cl145 2.41, Cl143 2.56, Cl142 2.59, Cl144 2.62", "Cl143": "Al134 2.29, Hf141 2.56"}, "bader_charges_e": {"O118": -1.62, "O125": -1.6, "Hf141": 2.57, "Cl143": -0.75, "sum over the atoms from the gas": -0.34}, "gap_eV": {"r²SCAN+rVV10": 3.87, "HSE06-D3(BJ)": 4.96}, "dipole_e_Å": -0.39, "other_bonds_since_the_reactants": "O118–Hf141, O132–Hf141, Al134–Cl143, Al138–Cl142 and Al139–Cl144 formed"}, {"state": "the path's start", "is": "a minimum", "energy_eV": -4.26, "lengths_Å": {"Hf141–O125": 2.2, "Cl143–Al138": 2.18, "Hf141–Cl143": 2.59, "O125–Al138": 1.81}, "other_bonds_since_the_reactants": "O118–Hf141, O132–Hf141, Al134–Cl142 and Al139–Cl145 formed"}, {"state": "the saddle", "is": "a saddle", "energy_eV": -4.03, "lengths_Å": {"Hf141–O125": 2.02, "Cl143–Al138": 2.11, "Hf141–Cl143": 3.37, "O125–Al138": 1.85}, "angles_deg": {"Cl143–Hf141–O125": 67, "Al138–O125–Hf141": 110, "Hf141–Cl143–Al138": 66, "O125–Al138–Cl143": 107}, "imaginary_wavenumber_per_cm": 69, "bonded_neighbours_Å": {"O125": "Al138 1.85, Al111 1.99, Hf141 2.02", "Al138": "O129 1.70, O117 1.72, O125 1.85, Cl143 2.11", "Hf141": "O125 2.02, O118 2.16, O132 2.18, Cl144 2.38, Cl145 2.59, Cl142 2.60", "Cl143": "Al138 2.11"}, "bader_charges_e": {"O125": -1.56, "Al138": 2.56, "Hf141": 2.59, "Cl143": -0.82, "sum over the atoms from the gas": -0.36}, "gap_eV": {"r²SCAN+rVV10": 3.8, "HSE06-D3(BJ)": 4.82}, "dipole_e_Å": -0.72, "other_bonds_since_the_reactants": "O118–Hf141, O132–Hf141, Al134–Cl142 and Al139–Cl145 formed, and Al104–O125 parted"}, {"state": "the path's end", "is": "a minimum", "energy_eV": -4.13, "lengths_Å": {"Hf141–O125": 1.98, "Cl143–Al138": 2.13, "Hf141–Cl143": 4.12, "O125–Al138": 1.89}, "bonded_neighbours_Å": {"O125": "Al138 1.89, Al111 2.05, Hf141 1.98", "Al138": "O129 1.70, O117 1.74, O125 1.89, Cl143 2.13", "Hf141": "O125 1.98, O132 2.12, O118 2.14, Cl144 2.33, Cl145 2.56, Cl142 2.62", "Cl143": "Al138 2.13"}, "bader_charges_e": {"O125": -1.52, "Al138": 2.55, "Hf141": 2.57, "Cl143": -0.84, "sum over the atoms from the gas": -0.4}, "gap_eV": {"r²SCAN+rVV10": 3.82, "HSE06-D3(BJ)": 4.87}, "dipole_e_Å": -0.7, "other_bonds_since_the_reactants": "O118–Hf141, O132–Hf141, Al134–Cl142 and Al139–Cl145 formed, and Al104–O125 parted"}]}, "structures": {"about": "Positions in Å of the reacting groups and the atoms that hold them, with the vacuum along +z. The slab is periodic in its plane, so two bonded atoms may be printed a cell apart. The minima and saddles are r²SCAN+rVV10's.", "the path's start": "Al104 10.78 2.07 11.33; Al111 8.09 1.56 11.75; O117 11.42 -1.09 12.54; O118 10.53 3.51 12.78; O125 9.66 1.15 12.78; O129 8.58 -1.60 12.59; O132 12.14 1.57 12.78; Al134 13.57 2.64 13.08; Al138 9.87 -0.63 13.08; Al139 8.90 4.21 13.08; Hf141 10.78 2.07 14.43; Cl142 13.15 2.75 15.22; Cl143 10.18 -0.32 15.22; Cl144 10.78 2.07 16.88; Cl145 9.00 3.79 15.22", "the saddle": "Al104 10.83 2.11 11.24; Al111 8.10 1.53 11.80; O117 11.39 -1.08 12.52; O118 10.51 3.48 12.70; O125 9.59 1.03 13.02; O129 8.56 -1.61 12.57; O132 12.12 1.58 12.73; Al134 13.56 2.63 13.10; Al138 9.87 -0.79 13.27; Al139 8.90 4.23 13.07; Hf141 10.73 2.08 14.33; Cl142 13.08 2.72 15.24; Cl143 10.18 -1.08 15.34; Cl144 10.49 1.69 16.67; Cl145 9.24 4.01 15.21", "the path's end": "Al104 10.85 2.13 11.18; Al111 8.11 1.51 11.82; O117 11.38 -1.07 12.60; O118 10.50 3.48 12.64; O125 9.59 0.96 13.13; O129 8.56 -1.61 12.52; O132 12.14 1.60 12.70; Al134 13.58 2.65 13.10; Al138 9.84 -0.89 13.39; Al139 8.90 4.23 13.08; Hf141 10.77 2.09 14.25; Cl142 13.09 2.77 15.25; Cl143 9.77 -1.76 15.34; Cl144 10.51 1.14 16.37; Cl145 9.32 3.95 15.24"}, "run_times": ["search for the step's paths with the learned potential PET-MAD and D3(BJ) (145 atoms): 4,175 s on 16 vCPUs (AMD EPYC).", "first guesses at the step's saddles with the learned potential PET-MAD and D3(BJ) (145 atoms): 635 s on 16 vCPUs (AMD EPYC).", "searches for saddles and their ends with a learned potential, and not DFT, 3 runs (145 atoms): 14 to 73 s each on one shared H100.", "turning groups about their bonds, with no energies: 2 s on 4 vCPUs (AMD EPYC).", "relaxations with a learned potential, and not DFT, 2 runs (145 atoms): 33 to 53 s each on one shared H100.", "checks of the proposed structures with the learned potential PET-MAD and D3(BJ), 2 runs (145 atoms): 18 to 907 s each on 8 vCPUs (AMD EPYC, Intel Xeon).", "r²SCAN+rVV10 relaxation in our DFT code, with the learned potential PET-MAD choosing the steps, 6 runs (140 to 145 atoms): 41 to 108 s each on 16 vCPUs (AMD EPYC).", "r²SCAN+rVV10 single point in our DFT code, with a search for lower electronic states, 9 runs (140 to 145 atoms): 53 to 116 s each on 16 vCPUs (AMD EPYC).", "r²SCAN+rVV10 relaxation of a molecule in our DFT code, with the learned potential PET-MAD choosing the steps (5 atoms): 17 s on 8 vCPUs (AMD EPYC).", "r²SCAN+rVV10 single point of a molecule in our DFT code, with a search for lower electronic states (5 atoms): 31 s on 8 vCPUs (AMD EPYC).", "r²SCAN+rVV10 search for saddles and their ends in our DFT code, with the learned potential PET-MAD choosing the steps (145 atoms): 1,009 s on 16 vCPUs (AMD EPYC).", "search for the lowest product with the learned potential PET-MAD and D3(BJ) (145 atoms): 568 s on 16 vCPUs (AMD EPYC).", "rev-vdW-DF2 single point in our DFT code, with a search for lower electronic states, 2 runs (140 to 145 atoms): 50 to 51 s each on 16 vCPUs (AMD EPYC).", "RPBE single point in our DFT code, with a search for lower electronic states, 2 runs (140 to 145 atoms): 35 to 53 s each on 16 vCPUs (AMD EPYC).", "HSE06-D3(BJ) single point in our DFT code, with a search for lower electronic states, 2 runs (140 to 145 atoms): 11 to 12 s each on one H200.", "ωB97M-V single point in our DFT code, with a search for lower electronic states, 2 runs (140 to 145 atoms): 18 to 20 s each on one H200.", "rev-vdW-DF2 single point of a molecule in our DFT code, with a search for lower electronic states (5 atoms): 22 s on 8 vCPUs (AMD EPYC).", "RPBE single point of a molecule in our DFT code, with a search for lower electronic states (5 atoms): 8 s on 8 vCPUs (AMD EPYC).", "HSE06-D3(BJ) single point of a molecule in our DFT code, with a search for lower electronic states (5 atoms): 24 s on 8 vCPUs (AMD EPYC).", "ωB97M-V single point of a molecule in our DFT code, with a search for lower electronic states (5 atoms): 49 s on 8 vCPUs (AMD EPYC).", "rev-vdW-DF2 single points on 3 structures in our DFT code, with a search for lower electronic states (145 atoms): 151 s on 16 vCPUs (AMD EPYC).", "RPBE single points on 3 structures in our DFT code, with a search for lower electronic states (145 atoms): 127 s on 16 vCPUs (AMD EPYC).", "HSE06-D3(BJ) single points on 3 structures in our DFT code, with a search for lower electronic states (145 atoms): 35 s on one H200.", "ωB97M-V single points on 3 structures in our DFT code, with a search for lower electronic states (145 atoms): 59 s on one H200.", "r²SCAN+rVV10 force constants by finite differences in our DFT code, 4 runs (140 to 145 atoms): 334 to 762 s each on 16 vCPUs (AMD EPYC).", "r²SCAN+rVV10 force constants by finite differences in our DFT code (5 atoms): 82 s on 8 vCPUs (AMD EPYC)."]}